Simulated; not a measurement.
{"formula": "CoTe2", "space_group": "Pnnm", "property": "surface energy and work function", "of": {"face": "(0 1 0)", "termination": "Te, with Co at 0.86 Å beneath it as cut"}, "method": {"name": "r²SCAN on a slab", "program": "dft", "known_error": "In our r²SCAN tests on four faces of Fe and Ni, work functions were 0.25 to 1.0 eV too low, and Fe's mean surface energy matched measurement; other magnets' are untested."}, "notes": ["The slab was started in the crystal's magnetic order, and no other was tried at the face.", "The surface stress is rough: in our test on one face of a metal, it went from 0.8 to 1.9 N/m with the mesh and the thickness.", "The moments are sizes, for each element's outermost atoms, however deep those lie. Each is within a sphere whose radius is about 0.4 of its atom's shortest bond, so a change in that bond at the face changes the value by that alone.", "The cut breaks 9.5 Co–Te (2.62 Å) bonds per nm², for the two new faces together.", "The slab is bare and stoichiometric. A learned potential (PET-OMat) chose its cut and starting positions, from which r²SCAN relaxed it. A reconstruction may have been missed, and no other thickness was tried.", "The values leave out spin–orbit coupling.", "The remaining notes are on the crystal's structure and ground state.", "r²SCAN can give a metal moments that are too large, or that the real one lacks, and can choose the wrong order."], "values": {"surface_energy_J_per_m2": 0.45, "work_function_eV": 4.66, "tensile_surface_stress_averaged_over_directions_N_per_m": 1.4, "outer_atoms_move_out_from_slab_middle_A": {"Te": 0.05}, "moment_within_spheres_of_topmost_atoms_μB": {"Co": 1.25}, "their_moment_within_spheres_in_the_crystal_μB": {"Co": 1.17}}, "structure": {"cell": {"a": 5.328, "b": 6.398, "c": 3.938}, "sites": [["Co", "2a", 0, 0, 0], ["Te", "4g", 0.2197, 0.3657, 0]], "relaxed_in": "r²SCAN", "starting_structure": "a measured one from the Crystallography Open Database", "slab": {"atoms": 12, "thickness_A": 12.8, "surface_cell": {"a": 3.94, "b": 5.33, "gamma": 90.0}}}, "ground_state": {"method": "r²SCAN", "program": "dft", "energy_above_hull_meV_per_atom": 0, "magnetic_order": "ferromagnetic"}, "run_times": {"this_property": ["The learned potential PET-OMat, first guess at the structure, which DFT may not use (6 atoms): 9 s on 4 vCPUs (Intel Xeon).", "The learned potential PET-OMat, screening and relaxations of candidate slabs, 4 runs (at most 96 atoms): from 24 s (1 face) to 3.5 min (14 faces) on 16 vCPUs, summing to 4.9 min.", "r²SCAN relaxation in a fixed cell, 4 runs (spin-polarised, cell with vacuum, 6 steps): from 57 s (12 atoms, 70 k-points) to 2.9 min (12 atoms, 60 k-points) on 16 vCPUs (AMD EPYC), summing to 7.4 min.", "r²SCAN single point, 6 runs (spin-polarised): from 23 s (6 atoms, 1,638 k-points) to 88 s (12 atoms, 126 k-points, cell with vacuum) on 16 vCPUs (AMD EPYC), summing to 5.1 min.", "Together these used 4.6 vCPU-hours.", "These runs were for 3 cuts of its faces together."]}}